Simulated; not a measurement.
{"defect": "a dangling bond on Si, backed by two Si and one Ge", "passivant": "P in place of the Si", "place": "0.5 Å into the Si₀.₇₅Ge₀.₂₅ from interface 1, the upper (001) face of Si₀.₇₅Ge₀.₂₅ under SiO₂", "stack": "HfO₂/SiO₂ on Si₀.₇₅Ge₀.₂₅(001)", "series": ["one dangling bond's passivants (at H104, a dangling bond on Si, backed by two Si and one Ge) in a stack of HfO₂/SiO₂ on Si₀.₇₅Ge₀.₂₅(001), by the passivant", "P in place of the Si on the dangling bonds in a stack of HfO₂/SiO₂ on Si₀.₇₅Ge₀.₂₅(001)"], "model": "The clean cell has 289 atoms and is 10.9 × 10.9 Å in the plane. It repeats 16 Å of Si₀.₇₅Ge₀.₂₅, 6 Å of amorphous SiO₂, 10 Å of amorphous HfO₂ and 6 Å of amorphous SiO₂, with no vacuum. The cell is a periodic stack of 16 Å of Si₀.₇₅Ge₀.₂₅(001), at Si's r²SCAN lattice in the plane, and 10 Å of amorphous HfO₂, of about 9.5 g/cm³, with 6 Å of amorphous SiO₂ between them on each side. The alloy is ordered, and its outermost plane on each face is all Si. The channel's two faces have 24 Si–O and 4 Si–H bonds, and 2 Si–Si between their own atoms. The film has just enough oxygen to close every shell. The learned potentials NEP89 and PET-MAD melted the film and cooled it over about 160 ps, with restraints that kept the faces' chosen bonds, the layers and a small dipole, and kept it from crystallising. It was chosen from several such quenches for a clean gap and a weak field in the channel, in r²SCAN, as HfO₂/SiO₂ on Si(001), whose elements were then changed. r²SCAN made and undid 12 defects in it, to let it settle, and relaxed its atoms and its period. A real interface has many local structures, and this is only one model.", "method": "Plane-wave PAW DFT in our DFT code, with waves that fade out about a cutoff of 510 eV and end at 561, the one k-point (¼, ¼, ¼) and 0.01 eV of Gaussian smearing. The meta-GGA r²SCAN and the screened hybrid HSE06 each relaxed all the atoms, at a fixed lattice. The learned potential PET-MAD, which knows no charge, relaxed 11 starts of the bare defect and 14 with the passivant, and proposed their forms. Rough neutral single points, and then the relaxed states' orbitals, suggested which charges could be stable with the Fermi level between about -1.6 and 2.5 eV on HSE06's scale below. No charge past ±4 was tried, nor past ±2 in a cell that differs from the clean one only by an O atom or an added H. r²SCAN relaxed the likeliest forms, and any that were built by rule, with the charge +1, 0 or −1 when bare and 0, −1 or −2 with the passivant. HSE06 relaxed the lowest of them, and further starts. Each charge's lowest state was then solved again with a free spin and a search for lower electronic states. A charge counts only if it stays at the defect, and its periodic images are removed by this study's own solution of Komsa and Pasquarello's model for layered dielectrics. The single points are only of the charges that HSE06 holds. So small a cell can't show a shallow level. A layer's band edges are calculated apart, in the same functional on a k-mesh, and lined up by the potential at its inner atoms. They are the bulk material's, and lack a thin layer's confinement, though a monolayer's are those of the lone sheet. A crystal's have r²SCAN's shift from spin–orbit coupling, which nothing else has, and a glass's lie in the tails of its bands. No energy has vibrations or temperature.", "known_errors": "Against 10 measured activation energies of H₂'s reaction with dangling bonds and of the H's loss, with zero-point terms, HSE06 was 0.35 eV off on average (16% of their size). That missed our marks, but beat predicting no change between like cases. The others' mean misses were: HISS 0.36 eV (17%), r²SCAN 0.39 eV (18%). At the Si and Ge of a channel, its barriers counted from H₂ in the gas were on average 0.33 eV too low (21%), and its energies to free an H atom 0.48 eV too high (18%). Some of the measured barriers count from H₂ dissolved in the oxide, which could move that first error by 0.1 eV (6%) either way. Those are all in Si, SiGe, SiC or SiO₂, and no other material's, passivant's or step's energy was checked. r²SCAN's anharmonic X–H stretches were on average 2.6% from 12 measured ones, some of them on free surfaces. That failed our check, as it did no better between like cases than predicting no change. Against 10 measured levels of dangling bonds at Si and SiC under SiO₂, HSE06 was 0.58 eV off on average (28% of the gap). That failed our check, as it did no better between like cases than predicting no change. On Si its +1/0 levels were on average 0.31 eV too low (28%), and its 0/−1 levels 0.13 eV too high (12%). On SiC those of a C adatom over a second-layer C, which may not be the measured centre, were 2.01 eV too high (62%). Against 46 measured levels of main-group defects in bulk crystals, placed in the middle of such stacks' channels, HSE06 gave a value for 43, and was 0.13 eV off on average (7% of the gap). That missed our marks, but beat predicting no change between like cases. Against 24 measured levels of transition metals placed likewise, HSE06 was 0.18 eV off on average (13% of the gap). That passed our check. Against 9 measured levels in insulators, which are less surely assigned, HSE06 gave a value for 7, and was 0.54 eV off on average (8% of the insulator's calculated gap), mostly too low. That missed our marks, but beat predicting no change between like cases. Against 36 measured valence offsets at insulators, HSE06 was 0.73 eV off on average (36% of their size), mostly too low. That missed our marks, but beat predicting no change between like cases. HSE06's isotropic hyperfine couplings were a median of 22% from 9 measured ones. That missed our marks, but beat predicting no change between like cases. This stack's HSE06 barrier for holes from amorphous HfO₂ into amorphous SiO₂, as a mean over its interfaces, is 0.54 eV (53%) under the median of 2 laboratories' measurements. A 4×4 k-mesh moved r²SCAN's formation energies of seven defects by up to 0.03 eV (about 1%) in a stack on Si that is 12 Å wide, and a Si vacancy's by 0.18 eV (about 5%) in one of 11 Å. The search for forms had one round unless the method says two, and it can miss a lower one, above all in a glass. After one round, a harder search put some charge over 0.1 eV lower in r²SCAN in 18 of 70 random defects, by 0.55 eV on average (19% of those formation energies) and up to 1.3. After two, a third round did so in 8 of 50 others, by 0.47 eV on average (23% of those formation energies) and up to 1.0. A state with fewer than two unpaired electrons had our DFT code's light search for lower electronic states, and its standard one lowered none of 180 such states. In 139 defects, VASP's r²SCAN levels on the same structures differed by 0.02 eV on average (0.8% of the first layer's HSE06 gap). In 73 cases drawn at random, a wider search from another seed found a passivated form over 0.1 eV lower in r²SCAN for 21, by up to 3.44 eV (74% of its binding energy). In 69 cases, VASP's r²SCAN binding energy on the same structures differed by 0.03 eV on average (0.5%).", "notes": ["Bare: At a level outside the gap of Si₀.₇₅Ge₀.₂₅, one of the two charges would in time give its carrier to those bands. It stays at the defect here, since this thin cell's gap is wider or its own atoms hold it.", "With the passivant: Other charges were tried only in r²SCAN, which gave none that HSE06 took up. This cell can't show a shallow level."], "conventions": "Edges, levels and orbitals count from each functional's own valence edge of Si₀.₇₅Ge₀.₂₅, where that layer comes nearest to the bare defect. A built-in field makes that edge vary with depth, which moves any energy that changes the charge. A binding energy is what it takes to remove the passivant, and a reaction energy is negative where passivation gives energy off. A solid element has its r²SCAN structure, a dense k-mesh, and no spin unless it's Cr, Mn, Fe, Co or Ni. An energy at an edge or at mid-gap has the Fermi level there in Si₀.₇₅Ge₀.₂₅, and each defect in its lowest held charge. Atoms keep their numbers in the clean stack, added ones follow those, and z runs across the layers. Each near atom is at its periodic image nearest the defect, so a bond may cross the cell's edge. An IAO charge is an atom's charge in our DFT code's intrinsic atomic orbitals.", "band_edges_eV": {"HSE06": {"Si₀.₇₅Ge₀.₂₅": {"valence": 0.0, "conduction": 0.91}, "amorphous SiO₂": {"valence": -4.22, "conduction": 3.26}, "amorphous HfO₂": {"valence": -3.46, "conduction": 2.1}}, "HISS": {"Si₀.₇₅Ge₀.₂₅": {"valence": 0.0, "conduction": 1.17}, "amorphous SiO₂": {"valence": -4.73, "conduction": 3.81}, "amorphous HfO₂": {"valence": -3.91, "conduction": 2.45}}, "TASK": {"Si₀.₇₅Ge₀.₂₅": {"valence": 0.0, "conduction": 0.84}, "amorphous SiO₂": {"valence": -3.99, "conduction": 4.51}, "amorphous HfO₂": {"valence": -3.18, "conduction": 2.13}}, "r²SCAN": {"Si₀.₇₅Ge₀.₂₅": {"valence": 0.0, "conduction": 0.57}, "amorphous SiO₂": {"valence": -3.6, "conduction": 2.76}, "amorphous HfO₂": {"valence": -2.92, "conduction": 1.53}}, "G₀W₀ from HSE06, in the bulk crystal, on HSE06's scale, with no like correction to the defect's levels": {"known_error": "G₀W₀'s edges aren't shown to be better than the hybrids'. It has no vertex terms or vibrations, its gap of Si is 1.41 eV, or 26% over the 1.12 measured at room temperature, and a start from r²SCAN made seven crystals' gaps 6 to 15% narrower.", "Si₀.₇₅Ge₀.₂₅": {"valence": -0.55, "conduction": 0.63}}}, "reaction_energy_at_mid-gap_eV": {"exchanging atoms with black P and Si": {"HSE06": -1.26, "HISS": -1.26, "r²SCAN": -1.21}}, "effect on the gap of Si₀.₇₅Ge₀.₂₅": {"bare, it has a deep level in the gap; with the passivant, it is neutral across the gap": ["HSE06", "HISS", "r²SCAN"]}, "lowest_held_charges_as_the_Fermi_level_rises_through_that_gap": {"bare": {"HSE06": ["0", "−1"], "HISS": ["0", "−1"], "TASK": ["0", "−1"], "r²SCAN": ["0", "−1"]}, "passivated": {"HSE06": ["0"], "HISS": ["0"], "r²SCAN": ["0"]}}, "charge_transition_levels_eV": {"bare": {"+1/0": {"HSE06": -0.08, "HISS": -0.05, "TASK": -0.45, "r²SCAN": -0.27}, "0/−1": {"HSE06": 0.57, "HISS": 0.9, "TASK": 0.31, "r²SCAN": 0.34}}, "passivated": "No deep level was found."}, "agreement_of_the_functionals": {"all_give_the_reaction_with_the_elements_one_sign": true, "all_give_one_effect_on_the_gap": true}, "bare_at_mid-gap_in_HSE06": [{"charge": "0", "net_spin_moment_mu_B": 1, "atoms": [{"atom": "Si93", "bonds_angstrom": {"Si82": 2.346, "Ge87": 2.401, "Si92": 2.421}, "bond_angles_degrees": [106.7, 109.2, 112.4], "iao_charge": -0.02, "iao_charge_in_the_clean_stack": 0.09}], "largest_move_of_a_host_atom_angstrom": {"within 5 Å": 0.06, "beyond": 0.01}, "hirshfeld_spins": {"Si93": 0.59}, "hyperfine_couplings_MHz": [{"atom": "Si93", "isotope": "Si-29", "isotropic": -286.3, "principal_values": [-421.9, -219.5, -217.4]}, {"atom": "Si92", "isotope": "Si-29", "isotropic": -21.7, "principal_values": [-32.9, -17.0, -15.1]}, {"atom": "Ge79", "isotope": "Ge-73", "isotropic": -24.8, "principal_values": [-27.2, -24.0, -23.1]}, {"atom": "Ge74", "isotope": "Ge-73", "isotropic": -18.1, "principal_values": [-21.0, -16.9, -16.5]}], "localised_orbitals": [{"eV": -0.47, "spin": "up", "filling": 1.0, "share_on_the_near_atoms": 0.48, "largest_shares": {"Si93": 0.22, "Ge79": 0.04, "Si71": 0.04, "Ge87": 0.04}}, {"eV": 0.95, "spin": "down", "filling": 0.0, "share_on_the_near_atoms": 0.72, "largest_shares": {"Si93": 0.4, "Si92": 0.06}}], "included_correction_for_periodic_images_eV": 0.0}], "passivated_in_HSE06": [{"charge": "0", "net_spin_moment_mu_B": 0, "atoms": [{"atom": "P290", "bonds_angstrom": {"Si82": 2.305, "Si92": 2.363, "Ge87": 2.402}, "bond_angles_degrees": [101.3, 104.4, 106.1], "iao_charge": -0.25}], "new_bonds_angstrom": {"Si82–P290": 2.3, "Ge87–P290": 2.4, "Si92–P290": 2.36}, "largest_move_of_a_host_atom_angstrom": {"within 5 Å": 0.11, "beyond": 0.08}, "included_correction_for_periodic_images_eV": 0.0, "near_atoms_angstrom": {"P290": [0.0, 0.0, 0.0], "Si82": [-0.76, 1.67, -1.39], "Si92": [-1.73, -1.59, -0.19], "Ge87": [1.89, -0.93, -1.16], "O103": [-2.5, -1.71, 1.28], "Ge79": [0.63, -2.28, -2.78], "Ge74": [-2.1, 0.55, -3.01], "Si90": [-2.39, 2.92, -0.25], "Si84": [-0.79, -3.51, -1.3], "Si83": [-3.41, -0.83, -1.64], "O98": [-3.5, 1.83, 0.24], "Si96": [3.18, -2.59, 0.15], "Si77": [0.6, 3.13, -2.69], "O99": [2.02, -3.7, 0.4], "Si78": [3.26, 0.42, -2.68], "O105": [3.13, 2.64, 1.17], "O101": [-1.97, 3.73, 1.09]}}], "charges_tried_and_not_held_with_the_passivant": {"r²SCAN": {"−1": "an electron lay in the stack's own empty states, wholly or in part", "−2": "an electron lay in the stack's own empty states, wholly or in part"}}, "run_times": ["r²SCAN relaxation in our DFT code, 9 runs (288 to 289 atoms): 197 to 501 s each on 16 vCPUs (AMD EPYC, Intel Xeon).", "search of the defect's forms with the learned potential PET-MAD, 2 runs (288 atoms): 235 to 321 s each on 16 vCPUs (AMD EPYC, Intel Xeon).", "r²SCAN single point with a search for lower states in our DFT code, 5 runs (288 to 289 atoms): 213 to 533 s each on 32 vCPUs (AMD EPYC).", "r²SCAN rough single points on the proposed forms in our DFT code, 3 runs (288 atoms): 63 to 214 s each on 16 vCPUs (AMD EPYC, Intel Xeon).", "r²SCAN relaxation in our DFT code, 6 runs (288 atoms): 204 to 1,352 s each on 32 vCPUs (AMD EPYC, Intel Xeon).", "HSE06 relaxation in our DFT code, 2 runs (288 to 289 atoms): 473 to 642 s each on 32 vCPUs (AMD EPYC).", "HSE06 single point with a search for lower states in our DFT code, 4 runs (288 to 289 atoms): 69 to 87 s each on one H200.", "HSE06 relaxation in our DFT code, 3 runs (288 atoms): 26 to 40 s each on one H200.", "HISS single point with a search for lower states in our DFT code, 3 runs (288 atoms): 90 to 106 s each on one H200.", "HISS single point with a search for lower states in our DFT code, 2 runs (288 to 289 atoms): 105 to 125 s each on one H100.", "TASK single point with a search for lower states in our DFT code, 4 runs (288 to 289 atoms): 205 to 463 s each on 32 vCPUs (AMD EPYC).", "HSE06 single point with a search for lower states in our DFT code (288 atoms): 3,001 s on 60 vCPUs (Intel Xeon)."]}